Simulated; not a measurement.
{"formula": "BaCoWO6", "space_group": "C2", "property": "magnetocrystalline anisotropy and orbital moments", "method": {"name": "r²SCAN with spin–orbit coupling, by second variation with a local stand-in for r²SCAN's exchange–correlation kernel in the spins' response", "program": "dft", "known_error": "Our tests hardly cover such a crystal, and so don't give its error."}, "notes": ["In the calculated order, spins are opposed in all of the Co–Co pairs at 5.08 Å and in none at 5.11 Å. The real crystal's pattern can be another.", "Orbital moments are means over a site's atoms, within atomic spheres, in second variation, and positive where parallel to the atom's spin.", "The finest k-mesh has 600 points, with 144 empty bands and a smearing of 0.05 eV.", "An element's sites are numbered as they come in the structure.", "The remaining notes are on the crystal's structure and ground state.", "The crystal's structure is within 0.1 Å of space group P312.", "In our tests on oxides, the gap in r²SCAN with a U missed measured ones by 0.5 eV on average, and was about as often too wide as too narrow.", "r²SCAN+U can choose the wrong magnetic order, or give one to a crystal that really has none.", "With a U, an order of the d orbitals can distort a crystal far more than it really does."], "caution": "Some of these results are doubtful; see the notes after them.", "structure": {"cell": {"a": 5.112, "b": 8.775, "c": 5.726, "beta": 90.57}, "sites": [["Ba", "2a", 0, 0, 0], ["Co", "2b", 0, 0.6695, 0.5], ["W", "2b", 0, 0.3329, 0.5], ["O", "4c", 0.1028, 0.5031, 0.6887], ["O", "4c", 0.193, 0.8013, 0.6874], ["O", "4c", 0.2008, 0.1967, 0.6892]], "relaxed_in": "r²SCAN+U (U = 2.3 eV on Co and 3 eV on W)", "starting_structure": "a calculated one from the Alexandria database"}, "values": {"anisotropy_constant_MJ_per_m3": 0.26, "anisotropy_energy_meV_per_magnetic_atom": 0.21, "easy_axis": "[−0.72 0 1]", "hard_axis": "b", "direction_is_clear_of_the_known_error": null, "orbital_moments_μB": {"spins along [−0.72 0 1]": {"Co": 0.025}, "spins along [1 0 0.58]": {"Co": 0.024}}}, "ground_state": {"method": "r²SCAN+U", "program": "dft", "energy_above_hull_meV_per_atom": 121, "magnetic_order": "antiferromagnetic"}, "notes_on_the_results": {"notes": ["These values may be far off, even in sign, since it is an insulator whose Co has 3 of one spin's d orbitals, and 2 of the other's, over 80% full.", "Spin–orbit coupling is added to the collinear state by second variation. In r²SCAN the spin moments within atomic spheres are Co ±0.82, O2 ±0.04 μB. This calculation leaves out the U, so its moments and gap differ from the ground state's. Without spin–orbit coupling, and on a rough k-mesh, the gap is about 0.9 eV.", "The easiest direction comes out as [−0.72 0 1]. Spins along [1 0 0.58] cost 0.205 meV per magnetic atom more, and along b, the hardest, 0.268. The barrier between the first two is K = 0.256 MJ/m³. In our tests on insulators semilocal functionals have missed by as much as this K, so which direction is easiest is in some doubt.", "In meV per magnetic atom, the energy along [1 0 0.58] less that along [−0.72 0 1] is made of +0.207 from spin–orbit coupling in second variation and −0.002 from the dipolar fields of every atom's moment, an anion's too (without a sample's shape). Half the change in each element's spin–orbit energy is Ba +0.006, Co +0.231, W −0.010, O −0.018. That splits what two elements cause together equally between them, and would add up to the first part if second order were exact.", "The DFT code's own check of how the spins respond is poor here, so second variation may be far off a self-consistent result.", "The anisotropy is for 0 K, and includes the dipolar energy. We haven't tested the orbital moments against measurements. The anisotropy belongs to the distorted crystal, and can be quite different in space group P312, with which the relaxation began.", "The remaining notes are on the crystal's structure and ground state.", "The crystal's relaxation began in space group P312 with 9 atoms in the primitive cell, and didn't keep that symmetry."]}, "run_times": {"this_property": ["r²SCAN single point with force-theorem magnetic anisotropy, 3 runs (18 atoms, spin-polarised): from 39 s (36 k-points) to 3.7 min (75 k-points, 600-point k-mesh for the non-self-consistent bands) on 16 vCPUs, summing to 5.4 min.", "pymatgen, Ewald sums of magnetic dipoles: 1 s on 4 vCPUs (AMD EPYC).", "Together these used 86 vCPU-minutes."]}}